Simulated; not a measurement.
{"formula": "NaScSnCl6", "space_group": "P-31c", "property": "Mössbauer parameters", "of": {"nucleus": "119Sn"}, "method": {"name": "r²SCAN+rVV10", "program": "dft", "known_error": "In our tests its isomer shifts missed 27 measured ones by 0.12 mm/s on average, and its splittings were typically a quarter off, and too large for tin(II)."}, "notes": ["The parameters are for atoms at rest. Velocities are for the γ ray of 23.87 keV. The splitting has the sign of eQVzz, for the excited level's tabulated quadrupole moment Q of −132 mb (Stone, IAEA, INDC(NDS)-0833, 2021).", "The isomer shift is against CaSnO₃ or SnO₂, from the density at the nucleus by a straight line that is fitted to the measured shifts of 27 sites. How well it ranks similar crystals hasn't been tested.", "Spin–orbit coupling is left out, which can move the gradients at and beside Sn. In our tests it moved some heavy elements' by next to nothing, and Bi's in Bi₂Se₃ by over half.", "The remaining notes are on the crystal's structure and ground state.", "The gap of a halide in r²SCAN+rVV10 is typically 25 to 35% too narrow, by our tests."], "structure": {"cell": {"a": 6.73, "c": 11.902}, "sites": [["Na", "2c", "1/3", "2/3", 0.25], ["Sc", "2d", "2/3", "1/3", 0.25], ["Sn", "2b", 0, 0, 0], ["Cl", "12i", 0.0269, 0.3667, 0.6295]], "relaxed_in": "r²SCAN+rVV10", "starting_structure": "a calculated one from the Alexandria database"}, "values": {"sites": {"Sn": {"isomer_shift_mm_per_s": 4.37, "quadrupole_splitting_mm_per_s": -0.04, "Vzz_1e21_V_per_m2": 0.47, "asymmetry": 0, "Vzz_axis": "along c"}}}, "ground_state": {"method": "r²SCAN+rVV10", "program": "dft", "energy_above_hull_meV_per_atom": 29, "magnetic_order": "none"}, "notes_on_the_results": {"notes": ["By Löwdin's projections, Sn's valence shell holds 1.95 s and 1.23 p electrons, of which the p orbital along the axis of Vzz holds 0.41 electrons, and the two across it 0.41 each on average. These counts move charge from anions to cations, so they compare only between sites with like neighbours, and to about 0.03 electron. In our tests an imbalance of under 0.2 electron followed the gradient poorly. In a few test crystals an s electron was worth about +3.6 mm/s of shift, and a p electron −0.4."]}, "run_times": {"this_property": ["r²SCAN+rVV10 single point with electric field gradients (18 atoms, 144 k-points): 12 s on 16 vCPUs (Intel Xeon).", "r²SCAN+rVV10 single point (18 atoms, 144 k-points): 21 s on 16 vCPUs (Intel Xeon).", "Together these used 8.8 vCPU-minutes."]}}